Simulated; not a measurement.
{"formula": "SrAl3", "space_group": "P6_3/mmc", "property": "plasma frequency and Fermi velocity", "method": {"name": "r²SCAN", "program": "The DFT code and BoltzTraP2 26.3.1", "known_error": "In our tests on 28 metals, its plasma frequencies missed the measured ones by 13% in the median and were mostly too high, most of all in the magnets Fe and FeSn, at 1.7 and 2.6 times the measured."}, "notes": ["BoltzTraP2 interpolated the bands from 3857 irreducible k-points. The sums over the Fermi surface are at 300 K, without spin–orbit coupling. The plasma frequency is Drude's, unscreened. All electrons are taken to have one mean free path λ, which isn't calculated. Correlations that make electrons heavier are left out."], "values": {"plasma_frequency_eV": 4.92, "rms_fermi_velocity_1e5_m_per_s": 6.25, "resistivity_times_mean_free_path_1e-16_ohm_m2": 14.0, "lowest_plasma_frequency_eV": 3.62, "highest_plasma_frequency_eV": 6.81, "resistivity_times_mean_free_path_along_best_axis_1e-16_ohm_m2": 8.12, "resistivity_times_mean_free_path_along_worst_axis_1e-16_ohm_m2": 21.9}, "structure": {"cell": {"a": 7.03, "c": 4.543}, "sites": [["Sr", "2c", "1/3", "2/3", 0.25], ["Al", "6h", 0.869, 0.738, 0.25]], "relaxed_in": "r²SCAN", "starting_structure": "a calculated one from the Open Quantum Materials Database"}, "ground_state": {"method": "r²SCAN", "program": "dft", "energy_above_hull_meV_per_atom": 86, "magnetic_order": "none"}, "notes_on_the_results": {"notes": ["The plasma frequency is 3.62 eV in the ab plane and 6.81 along c, with a root mean square of 4.92. On their own k-mesh, these sums have 0.58 states per eV and atom at the Fermi level.", "The resistivity times λ is 21.9 × 10⁻¹⁶ Ω m² in the ab plane and 8.12 along c, with a harmonic mean of 14.0.", "The remaining notes are on the crystal's structure and ground state.", "Another structure of this formula, one from Alexandria in space group P6_3/mmc too but with its atoms arranged differently, lies 41 meV per atom below the crystal."]}, "run_times": {"this_property": ["r²SCAN single point with band energies, 2 runs (8 atoms, 324 k-points): 11 s (bands at 48 k-points) and 12 s (bands at 112 k-points) on 4 vCPUs (Intel Xeon).", "r²SCAN single point with band energies, 10 runs (8 atoms, 324 k-points): from 3 s to 14 s (both of those: bands at 320 k-points) on 16 vCPUs, summing to 83 s.", "BoltzTraP2, band interpolation and Boltzmann transport, 5 runs (8 atoms, 5 bands): from 6 s (48 irreducible k-points) to 21 s (1,470 irreducible k-points) on 4 vCPUs (AMD EPYC), summing to 52 s.", "BoltzTraP2, band interpolation and Boltzmann transport (8 atoms, 5 bands, 3,857 irreducible k-points): 79 s on 32 vCPUs (AMD EPYC).", "Together these used 69 vCPU-minutes."]}}